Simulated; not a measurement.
{"formula": "BaSrSb", "space_group": "P4/nmm", "property": "a calculation that gave no result", "of": {"calculation": "magnetocrystalline anisotropy", "settings": {"functional": "r2SCAN", "self-consistent": false}}, "method": {"name": "magnetocrystalline anisotropy, for the crystal as relaxed in r²SCAN+rVV10", "program": "dft"}, "caution": "The crystal's structure or ground state is in some doubt; see the notes after the results.", "structure": {"origin_choice": 2, "cell": {"a": 5.062, "c": 9.386}, "sites": [["Ba", "2c", 0.25, 0.25, 0.356], ["Sr", "2a", 0.75, 0.25, 0], ["Sb", "2c", 0.25, 0.25, 0.7424]], "relaxed_in": "r²SCAN+rVV10", "starting_structure": "a calculated one from the Alexandria database"}, "ground_state": {"method": "r²SCAN+rVV10", "program": "dft", "energy_above_hull_meV_per_atom": 51, "magnetic_order": "antiferromagnetic", "kind_of_order_is_decided_in_this_method": false}, "notes_on_the_results": {"notes": ["The anisotropy is not settled, since the spins' response to spin–orbit coupling could not be solved.", "The remaining notes are on the crystal's structure and ground state.", "The crystal lies 51 meV per atom above another structure of this formula, one from our own calculations in space group I4/mmm.", "The magnetic order is undecided, since the lowest states are too close to rank with confidence. DFT often gives a metal weak moments that the real one lacks, so this one's may not be real.", "The ground state's bands, in r²SCAN+rVV10, touch or overlap only slightly, and that functional can close a real gap."]}, "run_times": {"this_calculation": ["r²SCAN single point with force-theorem magnetic anisotropy, stopped by an error (12 atoms, 98 k-points, spin-polarised): 62 s on 16 vCPUs (AMD EPYC)."]}}